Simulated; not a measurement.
{"formula": "MgNb2O6", "space_group": "Pbcn", "property": "infrared spectrum", "method": {"name": "r²SCAN, from the harmonic vibrations at Γ and the Born charges", "program": "dft", "known_error": "In our tests of r²SCAN on 200 measured infrared and Raman lines of 41 crystals, half of the frequencies were within 1.6% and nine in ten within 7%, soft ones worst, but no intensity was compared with a measurement."}, "notes": ["By symmetry, the optical modes are 13Ag + 14B1g + 13B2g + 14B3g, seen in Raman spectra alone; 13B1u + 12B2u + 13B3u, seen in infrared spectra alone; and 13Au, seen in neither.", "The lines are at their harmonic, transverse frequencies. Stability away from Γ wasn't calculated. Only some are described one by one, mostly the strongest. Intensities are areas, averaged over directions and for a mole of the formula as it's written. A relative one has the largest as 100, and is null where symmetry forbids the line. Brackets give the direction of the field that is absorbed. Only the main shares of the kinetic energy are given. A line with no motion named may still stretch bonds.", "The remaining notes are on the crystal's structure and ground state.", "In a wide-gap oxide of Ti, V, Nb, Ta, Mo or W, the gap in r²SCAN is typically 0 to 15% below the measured edge of absorption, by our tests."], "caution": "Some of these results are doubtful; see the notes after them.", "values": {"infrared_active_lines": 38, "strongest_line_cm-1": 526, "its_intensity_km_per_mol": 1261, "total_intensity_km_per_mol": 11215, "highest_polar_longitudinal_frequency_cm-1": 905, "lines": [{"frequency_cm-1": 75, "symmetry": "B3g", "relative_intensity": null, "raman_active": true, "kinetic_energy": "Nb 75%, O 24%"}, {"frequency_cm-1": 228, "symmetry": "B1u (∥ c)", "relative_intensity": 64, "raman_active": false, "kinetic_energy": "O 65%, Nb 20%"}, {"frequency_cm-1": 300, "symmetry": "B2u (∥ b)", "relative_intensity": 60, "raman_active": false, "kinetic_energy": "O 62%, Mg 36%"}, {"frequency_cm-1": 319, "symmetry": "B3u (∥ a)", "relative_intensity": 36, "raman_active": false, "kinetic_energy": "Mg 70%, O 25%"}, {"frequency_cm-1": 449, "symmetry": "B2u (∥ b)", "relative_intensity": 84, "raman_active": false, "kinetic_energy": "O 78%, Nb 22%", "motion": "stretches Nb–O"}, {"frequency_cm-1": 526, "symmetry": "B1u (∥ c)", "relative_intensity": 100, "raman_active": false, "kinetic_energy": "O 91%", "motion": "stretches Nb–O"}, {"frequency_cm-1": 582, "symmetry": "B3u (∥ a)", "relative_intensity": 38, "raman_active": false, "kinetic_energy": "O 83%, Nb 16%", "motion": "stretches Nb–O"}, {"frequency_cm-1": 628, "symmetry": "B1u (∥ c)", "relative_intensity": 37, "raman_active": false, "kinetic_energy": "O 85%", "motion": "stretches Nb–O"}, {"frequency_cm-1": 713, "symmetry": "B3u (∥ a)", "relative_intensity": 89, "raman_active": false, "kinetic_energy": "O 81%, Nb 16%", "motion": "stretches Nb–O"}, {"frequency_cm-1": 907, "symmetry": "B2g", "relative_intensity": null, "raman_active": true, "kinetic_energy": "O 87%", "motion": "stretches Nb–O"}], "all_absorbing_lines_cm-1": [119, 136, 166, 189, 205, 218, 220, 228, 230, 237, 248, 258, 259, 269, 297, 300, 319, 342, 348, 363, 394, 402, 416, 439, 449, 454, 462, 492, 501, 526, 582, 623, 628, 713, 713, 820, 843, 878], "their_relative_intensities": [0, 8, 22, 4, 4, 34, 0, 64, 1, 26, 12, 10, 33, 33, 8, 60, 36, 19, 6, 2, 33, 7, 2, 25, 84, 0, 7, 2, 1, 100, 38, 11, 37, 89, 25, 27, 5, 12]}, "structure": {"cell": {"a": 14.218, "b": 5.716, "c": 5.028}, "sites": [["Mg", "4c", 0, 0.1654, 0.25], ["Nb", "8d", 0.1597, 0.3161, 0.748], ["O", "8d", 0.0793, 0.1154, 0.5904], ["O", "8d", 0.0958, 0.3948, 0.0714], ["O", "8d", 0.2444, 0.3751, 0.4202]], "relaxed_in": "r²SCAN", "starting_structure": "a measured one from the Crystallography Open Database"}, "ground_state": {"method": "r²SCAN", "program": "dft", "energy_above_hull_meV_per_atom": 0, "magnetic_order": "none"}, "notes_on_the_results": {"notes": ["The second strongest line, at 713 cm⁻¹, is 89% as strong as the strongest, so a small error could make them change places.", "The Born charges, as means over directions and each element's atoms, are 2.74 for Mg, 5.78 for Nb and −2.38 for O."]}, "run_times": {"this_property": ["r²SCAN DFPT Γ-point phonons, permittivity and Born charges with their ground state (36 atoms, 24 k-points, 96-point k-mesh for the field's response in a reduced basis): 17 min on 16 vCPUs (Intel Xeon)."]}}